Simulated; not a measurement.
{"formula": "Rb3KTl2I6", "space_group": "C2/m", "property": "orbital make-up of the electronic states", "method": {"name": "r²SCAN+rVV10, with Löwdin's projections of the states", "program": "our DFT code", "known_error": "In our tests on 61 crystals, our DFT code and VASP agreed within 0.05 eV on a centre and 1 point on a share nine times in ten, but another choice of orbitals often changes a share by 10 to 60% of itself, and typically moves a centre by 0.1 eV, or by 0.3 for an early metal's d and 0.7 for a metal's p."}, "notes": ["Our DFT code projects the states on free atoms' orbitals, made orthogonal by Löwdin's method, and our own script averages over energy, so counts and shares are approximate.", "A shell's centre is the mean energy of the middle 80% of its filled states, over all its element's atoms, and its marks are the means around their 10% and 90% points. Its count includes its share of the bonds, so a formally empty shell has one too.", "Energies are from the valence-band top, and states are counted down to −17 eV. A shell may have gaps between its marks, so its centre is a mean and needn't be a level. Weight in a distant band can pull a mark far out, and the centre too.", "The shares of the highest filled and the lowest empty state are means over any states that are degenerate with them. Those within 0.3 eV can differ, since a flatter band nearby can outweigh that state.", "The rest of the states lies in shells that aren't named, such as most elements' outer s, or in no orbital, as between the atoms. Most metals' empty p shells aren't projected on, so their neighbours' counts and shares take in part of that weight.", "These states are calculated without spin–orbit coupling, which would split I 5p, Rb 4p and Tl 6p.", "The remaining notes are on the crystal's structure and ground state.", "Without spin–orbit coupling, the gap in r²SCAN+rVV10 of a halide of Tl or Pb is typically about 10% too narrow.", "With spin–orbit coupling a gap in r²SCAN+rVV10 is usually too narrow, so it needn't be nearer the real one than the gap without."], "structure": {"cell": {"a": 8.744, "b": 15.143, "c": 8.743, "beta": 109.47}, "sites": [["Rb", "2a", 0, 0, 0], ["Rb", "4g", 0, 0.3322, 0], ["K", "2d", 0, 0.5, 0.5], ["Tl", "4h", 0, 0.1662, 0.5], ["I", "4i", 0.247, 0, 0.739], ["I", "8j", 0.2455, 0.3336, 0.7377]], "relaxed_in": "r²SCAN+rVV10", "starting_structure": "a calculated one from the Alexandria database"}, "values": {"filled_shells": {"Rb 4p": {"electrons_per_atom": 6.0, "centre_eV": -9.85, "lower_mark_eV": -10.0, "upper_mark_eV": -9.7}, "K 3p": {"electrons_per_atom": 6.0, "centre_eV": -12.68, "lower_mark_eV": -12.7, "upper_mark_eV": -12.6}, "Tl 6s": {"electrons_per_atom": 2.0, "centre_eV": -3.58, "lower_mark_eV": -4.3, "upper_mark_eV": -0.1}, "Tl 6p": {"electrons_per_atom": 0.9, "centre_eV": null, "lower_mark_eV": null, "upper_mark_eV": -1.0}, "I 5p": {"electrons_per_atom": 5.6, "centre_eV": -0.98, "lower_mark_eV": -1.7, "upper_mark_eV": -0.4}}, "shares_within_0.3_eV_of_the_valence_band_top_percent": {"I 5p": 76, "Tl 6s": 21, "the rest": 3}, "shares_within_0.3_eV_of_the_conduction_band_bottom_percent": {"Tl 6p": 65, "I 5p": 6, "the rest": 29}, "shares_of_the_highest_filled_state_percent": {"I 5p": 77, "Tl 6s": 21, "the rest": 2}, "shares_of_the_lowest_empty_state_percent": {"Tl 6p": 58, "I 5p": 5, "the rest": 37}}, "ground_state": {"method": "r²SCAN+rVV10", "program": "our DFT code", "energy_above_hull_meV_per_atom": 11, "magnetic_order": "none"}, "notes_on_the_results": {"notes": ["Part of Tl 6p lies far down, among the s bands, which pull its lower mark down to −11.2 eV, and can pull its centre too, which comes out at −2.70 eV, so neither is given as a value.", "The highest energy at which Rb 4p holds most of the states is −9.69 eV, and the next band begins 5.40 eV above that. The highest energy at which K 3p holds most of the states is −12.64 eV, and the next band begins 1.20 eV above that."]}, "run_times": {"this_property": ["Our DFT code, r²SCAN+rVV10 single point with density of states (12 atoms, 48 k-points, 448-point k-mesh for the density of states): 1.8 min on 16 vCPUs (Intel Xeon)."]}}